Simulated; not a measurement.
{"title": "A matched pair for the selective deposition of Mo: MoCl₅, with BuSH as the inhibitor, on O-covered W and on SiO₂", "precursor": "MoCl₅ [molybdenum pentachloride]", "inhibitor": "BuSH [butanethiol]", "series": ["Selective deposition: MoCl₅ [molybdenum pentachloride], after BuSH [butanethiol], on two surfaces. The first is each member in turn, and the second is amorphous SiO₂ with 4.1 OH per nm²"], "method": "Plane-wave PAW DFT, on periodic slabs. Learned potentials quenched any glass and proposed the poses and paths, and r²SCAN+rVV10 refined the lowest, so it gives the structures, bond lengths and charges. The other functionals' energies are single points on those structures, with hybrids only where the slab has a gap. A lower pose or path may exist, and only a few sorts of first reaction were searched. On a layer those were up to three sorts at what is left of the surface, and one attack on the inhibitor.", "known_errors": "Such calculations failed our test of whether they predict a measured selectivity. A kinetic rule, which we fixed beforehand, turned their energies into a call of growth on one surface, on the other, or with no selectivity. It was right for 22 of 50 published cases (44%), where always saying “no selectivity” is right for 25. Of the 25 selective cases it got 6 and had 3 backwards, and it called 9 of the other 25 selective. Where all the functionals agreed it was right for 19 of 38. On 24 further cases it got 11, as does that same guess. This tests the slabs, the energies and that rule together, and says nothing of any one energy's accuracy. The simpler comparisons of rates that are given here weren't tested themselves, and neither they nor the methods' agreement should be read as a forecast of whether or where a film grows. Each surface is one small, ideal patch, which is taken to stay as it is. A rate is that of the most reactive site that was found, however scarce, so a face with few such sites can seem as reactive as one with many. Steps, grain boundaries, dirt, later reactions, the precursor's decomposition in the gas and the growth of nuclei are left out, so a ratio of first steps' rates isn't a film's selectivity. This method's transition states missed our check against measurements: r²SCAN+rVV10 put 18 of 19, mostly of small molecules on silicon and metals, lower against the gas than experiments do, and was off by 0.38 eV on average (76% of their mean size, or 3.7 decades in a rate at 250 °C), and rev-vdW-DF2 by 0.30 eV (59%). A second check judged r²SCAN+rVV10's mean errors by pass marks that we fixed beforehand. Its measurements are mostly of small molecules, and its desorptions mostly of weakly bound ones, near 200 K. The 55 free-energy barriers to desorption from metals were 22% off, mostly too high, which passes, but is no better than guessing one value for all (rev-vdW-DF2 was 30% off, mostly too low, and misses). Without Au and Ag r²SCAN+rVV10's error is 32%, which would miss. The 31 on bare oxides and graphite were 18% off, which passes (rev-vdW-DF2 was 29% off, and misses). The 20 prefactors of desorption were 1.5 decades off, mostly too high, which only just passes, but is no better than guessing one value for all. The 16 free-energy barriers to a first reaction on metals were 26% off, mostly too low, which misses (rev-vdW-DF2 was 26% off, mostly too low, and misses). The 14 free-energy barriers to a layer's decomposition on metals were 51% off, mostly too high, which misses, and is no better than guessing one value for all (rev-vdW-DF2 was 50% off, and misses). The worst was four times too high, in a perfect layer that left its fragments no free site, and 3 more layers gave no value. The 10 chances that a precursor reacts at a collision were 4.2 decades off, too high in 8, which misses, and is no better than guessing one value for all (rev-vdW-DF2 was 4.0 decades off, too high in 8, and misses). About half of those references are our estimates from the dose that saturates a face, whereas the calculation is for its best site. The 12 chances that H₂ or CH₄ reacts at a collision with a metal were 1.6 decades off, too high in 12, which passes (rev-vdW-DF2 was 1.0 decades off, too high in 10, and passes). The 43 full layers' densities were 27% off, which misses. On metals the outcome was right for 42 of 43 molecules that react on heating, and 18 of 27 that leave whole, which misses. Another 5 of its slowest cases hadn't ended. No rate was checked for a precursor of Mo, Ru or Hf, on a native oxide, or for any precursor on a layer. The SiO₂ slab isn't in its lowest form. The values here count from the slab as it was prepared, unless they say otherwise.", "definitions": "Energies are electronic ones, in eV, with no zero-point term. A binding energy, a top and a reaction energy count from the surface and the molecule apart, and are negative where they lie lower. A reaction's top is its highest saddle, or what stands in for one, and its products may lie higher still. Its barrier is that top above the whole molecule's bound state, as it's given. No barrier was searched between that state and the gas or a path's start, so the desorption barrier is taken as the binding's size. A reaction's values are those of the site where its path was followed, and its product may lie lower at another. A table of the fastest reaction's rates takes each method's own fastest at each temperature. But on a layer each reaction's way in from the gas was followed too, and gives the top where it's the harder step. A layer's loss counts from the intact layer, with any co-reactant apart. It's that of one of the better-held molecules, so a weaker one may go sooner, and the last ones later. A method that has no value for it is given r²SCAN+rVV10's in the fates. Those and the uptakes are a freshly dosed layer's, before any co-reactant. A star marks what is bound to the surface, and ·H a molecule or ligand that has taken up a hydrogen.", "rates": {"about": "Rates are by transition-state theory, from each named method's energies on r²SCAN+rVV10's structures, with a value for each temperature. The spread is the range of the methods' logarithms. rev-vdW-DF2 and optB88-vdW are close kin, so their agreement shows little. Gases are ideal, with their translation, rigid rotation, symmetry number and spin. Calculated vibrations are r²SCAN+rVV10's harmonic ones, of the whole molecule and of the surface's light atoms that it engages. A small imaginary one counts as real, and any under 50 cm⁻¹ is raised to that. Vibrations from the clean face are r²SCAN+rVV10's harmonic ones for the same sort of state without the inhibitor, so they leave out any entropy that crowding takes. Estimated vibrations come from a rule of ours, which turns a gas's rigid motions into soft vibrations and is fitted to calculated ones, so their prefactors are only typical ones. On 919 calculated states, most of them outside that fit, it misses the free energy's thermal part by 12% on average (about 13-fold in a rate at 280 °C), and by far more with bulky ligands, so it's shifted to match a like calculated state where there is one. Every site is taken to cover 0.2 nm², to match the calculated one, to ignore its neighbours and to trap each molecule that strikes it while it's empty. Desorption follows from that by detailed balance. “At once” marks a constant over kT/h, about 10¹³ s⁻¹, where this theory fails and no spread is given. A reaction's rate is how fast an unreacted site is converted for good, if that were its only reaction. A product can fall back until its by-product leaves, or until a further step uses it up, which is assumed to take a second. Only the time that a site spends unreacted is counted, so a rate can exceed that step's. A reaction with no barrier, whose product lies below the bound molecule, is taken straight from the gas, with no wait as that molecule, so its rate is an upper limit. A layer's group that leaves as a molecule counts as lost only once it's in the gas. An H atom that splits off an arriving molecule on a metal is assumed not to return. The rate includes the wait for a molecule, so it can't exceed the collisions, and methods that all reach that limit may still differ on the barrier. Tunnelling, other conformers and a weakly bound molecule's free gliding are left out, so the spread isn't the whole error. These are single steps on an ideal face, and not rates of growth.", "celsius": [250, 400, 550], "pressures_Pa": {"precursor": 10, "inhibitor": 100}}, "surfaces": {"O-covered W": {"is": "W(110), with half a layer of O in threefold hollows (2×1)", "work_function_eV": {"r²SCAN+rVV10": 5.13}}, "SiO₂": {"is": "amorphous SiO₂ with 4.1 OH per nm²", "note": "This is one patch of 1.5 nm² of one glass, whose sites differ from each other and from other patches'. It has strained small rings, and hollows about 5 Å deep.", "slab's_band_edges_from_the_vacuum_eV": {"r²SCAN+rVV10": {"highest_filled": -8.15, "lowest_empty": -1.93}, "HSE06-D3(BJ)": {"highest_filled": -9.09, "lowest_empty": -1.75}}}}, "precursor_on_the_clean_surfaces": {"O-covered W": {"whole_molecule": {"held_by": "3 bonds between its Cl and the face's W", "shortest_distances_Å": {"its Cl to the face's W": 2.52}, "its_most_stretched_bond": "Mo–Cl, by 20%", "bader_charge_of_the_bound_molecule_e": -0.66, "binding_energy_eV": {"r²SCAN+rVV10": -2.44, "rev-vdW-DF2": -1.87, "optB88-vdW": -1.98, "spread": "0.57 eV (23%)"}, "vibrations": "calculated", "desorption": {"log10_prefactor_per_second_at_400_C": 17.0, "log10_rate_constant_per_second": {"r²SCAN+rVV10": [-5.1, -0.2], "rev-vdW-DF2": [0.4, 4.1, 6.4], "optB88-vdW": [-0.7, 3.3, 5.7]}}}, "fastest_reaction_by_r²SCAN+rVV10_at_400_C": {"equation": "MoCl₅ → MoCl₄* + Cl* (one of its paths)", "doubts": ["Some of these results are doubtful; see the notes after them."], "sort": "a reaction in which its Mo–Cl bond parts", "bader_charge_of_the_gas's_atoms_at_its_end_e": -0.79, "reaction_energy_eV": {"r²SCAN+rVV10": -3.96, "rev-vdW-DF2": -3.19, "optB88-vdW": -3.28, "spread": "0.77 eV (19%)"}, "vibrations": "calculated", "notes_on_the_results": {"doubts": ["No barrier was found on the path to its product, so its rate is an upper limit."]}}, "other_reactions": [{"equation": "MoCl₅ → MoCl₄* + Cl* (one of its paths)", "doubts": ["Some of these results are doubtful; see the notes after them."], "r²SCAN+rVV10": {"reaction_energy_eV": -3.87}, "notes_on_the_results": {"doubts": ["Its saddle is very loose, or another motion's."]}}]}, "SiO₂": {"cell": "1.45 nm², 101 atoms before the gas, 1×1 k-points and 540 eV", "whole_molecule": {"held_by": "1 bond between its Mo and the face's O and 1 hydrogen bond between its Cl and the face's H", "shortest_distances_Å": {"its Mo to the face's O": 2.28, "its Cl to the face's H": 2.11}, "bader_charge_of_the_bound_molecule_e": -0.04, "binding_energy_eV": {"r²SCAN+rVV10": -1.08, "rev-vdW-DF2": -0.9, "optB88-vdW": -1.18, "HSE06-D3(BJ)": -1.15, "spread": "0.28 eV (26%)"}, "vibrations": "calculated", "desorption": {"log10_prefactor_per_second_at_400_C": 17.6, "log10_rate_constant_per_second": {"r²SCAN+rVV10": [8.3, 10.4, 11.7], "rev-vdW-DF2": [10.0, 11.7, 12.8], "optB88-vdW": [7.4, 9.7, 11.1], "HSE06-D3(BJ)": [7.6, 9.9, 11.3], "spread": [2.6, 2.0, 1.7]}}}, "fastest_reaction_by_r²SCAN+rVV10_at_400_C": {"equation": "O–H* + MoCl₅ → O–MoCl₄* + HCl", "doubts": ["Some of these results are doubtful; see the notes after them."], "sort": "exchange of its Cl with the face's O–H", "lengths_at_its_top_Å": {"O–H, parting": 1.83, "H–Cl, forming": 1.31, "Mo–O, forming": 1.96}, "reaction_energy_with_the_by_product_in_the_gas_eV": {"r²SCAN+rVV10": -0.2, "rev-vdW-DF2": -0.15, "optB88-vdW": -0.4, "HSE06-D3(BJ)": -0.35, "spread": "0.25 eV (125%)"}, "the_same_with_the_product_settled_to_a_lower_form_which_the_rates_do_not_use_eV": {"r²SCAN+rVV10": -0.67, "rev-vdW-DF2": -0.5, "optB88-vdW": -0.65, "HSE06-D3(BJ)": -0.72, "spread": "0.22 eV (33%)"}, "desorption_barrier_of_the_by_product_eV": {"r²SCAN+rVV10": 0.34, "rev-vdW-DF2": 0.31, "optB88-vdW": 0.4, "HSE06-D3(BJ)": 0.37, "spread": "0.09 eV (26%)"}, "vibrations": "calculated", "log10_prefactor_per_second_at_400_C": 13.3, "notes_on_the_results": {"doubts": ["Another proposed path, which might be lower, came to nothing in DFT."]}}, "other_reactions": [{"equation": "MoCl₅ → MoCl₄* + Cl*", "no_result": "DFT followed it, but its top, its product or its rate was unsound, so its values are left out. As calculated it wasn't clearly faster than those that are given, though it might be."}]}}, "inhibitor_on_the_clean_surfaces": {"O-covered W": {"whole_molecule": {"held_by": "1 bond between its S and the face's W", "shortest_distances_Å": {"its S to the face's W": 2.59}, "bader_charge_of_the_bound_molecule_e": 0.12, "binding_energy_eV": {"r²SCAN+rVV10": -1.39, "rev-vdW-DF2": -1.23, "optB88-vdW": -1.33, "spread": "0.16 eV (12%)"}, "vibrations": "calculated", "desorption": {"log10_prefactor_per_second_at_400_C": 17.5, "log10_rate_constant_per_second": {"r²SCAN+rVV10": [5.3, 8.1, 9.8], "rev-vdW-DF2": [6.9, 9.3, 10.8], "optB88-vdW": [5.9, 8.5, 10.2], "spread": [1.6, 1.2, 1.0]}}}, "fastest_reaction_by_r²SCAN+rVV10_at_400_C": {"equation": "BuSH → SBu* + H*, by S–H scission, on the face's metal atoms", "doubts": ["Some of these results are doubtful; see the notes after them."], "sort": "scission of its S–H bond on the face's metal atoms", "lengths_at_its_top_Å": {"S–H, parting": 1.48}, "bader_charge_of_the_gas's_atoms_at_its_end_e": -0.8, "vibrations": "calculated", "log10_prefactor_per_second_at_400_C": 12.8, "notes_on_the_results": {"doubts": ["Its reaction energy is that of a lower form of the product, to which no way was calculated."]}}, "other_reactions": [{"equation": "BuSH → SBu* + H*, by S–H scission, with the H going to the face's O"}]}, "SiO₂": {"cell": "1.45 nm², 101 atoms before the gas, 1×1 k-points and 540 eV", "whole_molecule": {"held_by": "2 hydrogen bonds between its S and the face's H", "shortest_distances_Å": {"its S to the face's H": 2.17}, "bader_charge_of_the_bound_molecule_e": 0.09, "binding_energy_eV": {"r²SCAN+rVV10": -0.94, "rev-vdW-DF2": -0.9, "optB88-vdW": -1.14, "HSE06-D3(BJ)": -1.03, "ωB97M-V": -0.94, "spread": "0.24 eV (26%)"}, "vibrations": "calculated", "desorption": {"log10_prefactor_per_second_at_400_C": 17.2, "log10_rate_constant_per_second": {"r²SCAN+rVV10": [9.5, 11.2, 12.3], "rev-vdW-DF2": [9.9, 11.6, 12.6], "optB88-vdW": [7.5, 9.7, 11.1], "HSE06-D3(BJ)": [8.6, 10.6, 11.8], "ωB97M-V": [9.5, 11.3, 12.3], "spread": [2.4, 1.9, 1.5]}}}, "fastest_reaction_by_r²SCAN+rVV10_at_400_C": {"equation": "OH* + BuSH → SBu* + H₂O", "sort": "condensation of its S–H with the face's O–H group", "lengths_at_its_top_Å": {"S–H, parting": 1.68, "Si–O, parting": 1.74, "H–O, forming": 1.16, "Si–S, forming": 2.47}, "desorption_barrier_of_the_by_product_eV": {"r²SCAN+rVV10": 0.2, "rev-vdW-DF2": 0.06, "optB88-vdW": 0.13, "HSE06-D3(BJ)": 0.06, "ωB97M-V": 0.17, "spread": "0.14 eV (70%)"}, "vibrations": "calculated", "log10_prefactor_per_second_at_400_C": 11.9}, "other_reactions": [{"equation": "BuSH → SBu* + H*, by S–H scission, opening one of the face's Si–O bonds", "notes_on_the_results": {"doubts": ["At 400 °C its product mostly falls back.", "A path with a saddle 0.12 eV lower was passed over, for its poorer product or its other stages."]}}]}}, "inhibitor_layers": {"O-covered W": {"form": "a layer of C₄H₉S from BuSH, held by S–W bonds (BuSH → C₄H₉S* + ½ H₂)", "molecules_in_the_cell": 9, "molecules_per_nm2": 5.3, "height_Å": 6.5, "bonds_to_the_face": {"S–W": {"for_each_molecule": 2.7, "mean_Å": 2.54}}, "share_of_the_face_hidden_from_above": 0.99, "widest_opening_from_above_Å": 0.4, "widest_opening_with_one_missing_Å": 2.2, "energy_of_adding_the_first_eV": {"r²SCAN+rVV10": -2.25, "rev-vdW-DF2": -2.02, "optB88-vdW": -2.05, "spread": "0.23 eV (10%)"}, "loss_by_heat": {"doubts": ["Some of these results are doubtful; see the notes after them."], "vibrations": "calculated and estimated", "log10_rate_of_crossing_its_top_per_molecule_per_second": {"r²SCAN+rVV10": [5.4, 7.3, 8.5], "rev-vdW-DF2": [4.3, 6.4, 7.7], "optB88-vdW": [4.6, 6.6, 7.9], "spread": [1.1, 0.8]}, "notes_on_the_results": {"doubts": ["By r²SCAN+rVV10 at 400 °C its product mostly falls back, so its rate of crossing is an upper limit on its decomposing by this path.", "Its product is only a shoulder just past the saddle, and no settled form of it was found.", "In C₄H₉S* → C₄H₉* + S* nothing was followed to the gas. Its products lie where the path ended, which may be far above their lowest places. So the molecule may decompose nearly as fast as it crosses that top.", "The layer is crowded, in that its weakest molecule gains 1.0 eV less than a lone one in r²SCAN+rVV10. Any one molecule's loss can relieve that, so a fast loss may only thin the layer."]}}}, "SiO₂": {"form": "a layer of C₄H₉S from BuSH, held by S–Si bonds, in place of some of the face's OH (BuSH + OH* → C₄H₉S* + H₂O)", "molecules_in_the_cell": 5, "molecules_per_nm2": 3.4, "height_Å": 3.5, "bonds_to_the_face": {"S–Si": {"for_each_molecule": 1.0, "mean_Å": 2.11}}, "share_of_the_face_hidden_from_above": 0.94, "widest_opening_from_above_Å": 1.6, "widest_opening_with_one_missing_Å": 2.4, "face's_protons_left_in_the_cell": {"O–H": 1}, "energy_of_adding_the_first_eV": {"r²SCAN+rVV10": 0.24, "rev-vdW-DF2": 0.19, "optB88-vdW": 0.06, "HSE06-D3(BJ)": 0.06, "ωB97M-V": 0.2, "spread": "0.18 eV (75%)"}, "notes_on_the_results": {"doubts": ["By r²SCAN+rVV10 this form wouldn't be taken up in 100 s at 100 Pa and then stay for a second, between 100 and 300 °C, so the layer may not form.", "At 200 °C, with the inhibitor at 100 Pa and what it gives off at 0.1 Pa, this layer's free energy is about 1.7 eV a cell above that of the clean face, by r²SCAN+rVV10 and a lone molecule's thermal terms. So it would fill only with more of the inhibitor, or less of that gas."]}}}, "precursor_on_a_full_layer": {"O-covered W": {"note": "These take the layer as given, though r²SCAN+rVV10 doesn't show it to stay at 250 or 400 or 550 °C.", "cell": "1.70 nm², with 234 atoms in the slab and its layer, 2×2 k-points and a cutoff of 540 eV", "doubts": ["Some of these results are doubtful; see the notes after them."], "whole_molecule": {"held_by": "the charge that it has traded with the surface, with no bond or hydrogen bond, going by distances", "shortest_distances_Å": {"its Cl to an inhibitor's H": 2.81}, "height_of_its_Mo_above_the_undisturbed_layer's_highest_heavy_atom_Å": 1.9, "bader_charge_of_the_bound_molecule_e": -0.68, "binding_energy_eV": {"r²SCAN+rVV10": -1.49, "rev-vdW-DF2": -1.14, "optB88-vdW": -1.37, "spread": "0.35 eV (23%)"}, "vibrations": "estimated", "desorption": {"log10_prefactor_per_second_at_400_C": 16.8, "log10_rate_constant_per_second": {"r²SCAN+rVV10": [3.8, 6.8, 8.6], "rev-vdW-DF2": [7.2, 9.4, 10.7], "optB88-vdW": [5.0, 7.7, 9.3], "spread": [3.4, 2.6]}}}, "other_reactions": [{"equation": "MoCl₅ → MoCl₄* + Cl*", "doubts": ["Some of these results are doubtful; see the notes after them."], "notes_on_the_results": {"doubts": ["At 400 °C its product mostly falls back.", "Its saddle wasn't followed down to the reactants and the products.", "Its product has a MoC₄H₉SCl₄ with no bond to the face or the layer. Whether that would stay wasn't calculated.", "The search moved inhibitors by up to 2.7 Å across the face, and the energies include that. No barrier to those moves was calculated, so the layer may block more than this shows.", "Other bonds changed too, or an inhibitor was pushed up, and the energies include that."]}}, {"equation": "MoCl₅ → MoCl₄* + Cl*", "doubts": ["Some of these results are doubtful; see the notes after them."], "notes_on_the_results": {"doubts": ["It rises to its products, with no saddle.", "At 400 °C its product mostly falls back.", "Its product has a MoCl₄ with no bond to the face or the layer. Whether that would stay wasn't calculated."]}}], "notes_on_the_results": {"doubts": ["The bound precursor is partly or wholly an ion, with no bond to the face or the layer. Such ions repel, so this binding holds only for about one to a cell, and doesn't show that they would fill the sites. No hybrid checked that transfer of charge, which semilocal functionals tend to overstate."]}}, "SiO₂": "It wasn't calculated, since this layer isn't shown to stay at any of these temperatures, by any of the methods."}, "precursor_on_a_layer_with_one_molecule_missing": {"O-covered W": {"note": "These take the layer as given, though r²SCAN+rVV10 doesn't show it to stay at 250 or 400 or 550 °C.", "cell": "1.70 nm², with 220 atoms in the slab and its layer, 2×2 k-points and a cutoff of 540 eV", "doubts": ["Some of these results are doubtful; see the notes after them."], "whole_molecule": {"held_by": "the charge that it has traded with the surface, with no bond or hydrogen bond, going by distances", "shortest_distances_Å": {"its Cl to an inhibitor's H": 2.62}, "height_of_its_Mo_above_the_undisturbed_layer's_highest_heavy_atom_Å": -0.2, "bader_charge_of_the_bound_molecule_e": -0.82, "binding_energy_eV": {"r²SCAN+rVV10": -1.87, "rev-vdW-DF2": -1.4, "optB88-vdW": -1.7, "spread": "0.47 eV (25%)"}, "vibrations": "estimated", "desorption": {"log10_prefactor_per_second_at_400_C": 16.8, "log10_rate_constant_per_second": {"r²SCAN+rVV10": [0.2, 3.9, 6.3], "rev-vdW-DF2": [4.7, 7.4, 9.1], "optB88-vdW": [1.9, 5.2, 7.3], "spread": [4.5, 3.5, 2.8]}}}, "other_reactions": [{"equation": "MoCl₅ → MoCl₄* + Cl*", "doubts": ["Some of these results are doubtful; see the notes after them."], "notes_on_the_results": {"doubts": ["At 400 °C its product mostly falls back.", "Its saddle wasn't followed down to the reactants and the products.", "Its product has a MoCl₄ with no bond to the face or the layer. Whether that would stay wasn't calculated.", "The search met a form of the layer that lies 0.23 eV below the one that it was given, and its energies count from that."]}}], "notes_on_the_results": {"doubts": ["The bound precursor is partly or wholly an ion, with no bond to the face or the layer. Such ions repel, so this binding holds only for about one to a cell, and doesn't show that they would fill the sites. No hybrid checked that transfer of charge, which semilocal functionals tend to overstate.", "The search met a form of the layer that lies 0.23 eV below the one that it was given, and its energies count from that."]}}, "SiO₂": "It wasn't calculated, since this layer isn't shown to stay at any of these temperatures, by any of the methods."}, "comparison": {"about": "These are calculated steps on ideal slabs, and no forecast of whether or where a film grows, even where the methods agree. A rule that we built on such steps called 22 of 50 published cases of selective deposition rightly (44%), where always saying “no selectivity” gets 25. What follows comes from the same states as the rates above. The precursor's uptake is how often an empty site gains it for at least a second. Where the bound molecule stays that long, every collision is assumed to count, less any that a calculated saddle before that state turns back. Otherwise it's the collisions times the chance of its likeliest reaction that leaves its central atom there. It has a range where a product can fall back or carry that atom off, or where the whole molecule, if it ignored its neighbours, would fill most sites but leaves within a second, as the further step that uses that state up takes a second or no time. Where r²SCAN+rVV10 has a by-product leave within that second, its calculated exit is the further step, and gives no range. By our own criterion the inhibitor stays where a lone molecule takes the layer's form within 100 s at 100 Pa, and then can't return to the gas within a second. A form that loses an H to a metal, or an acidic one to a bare metallic nitride's N or a metal's adsorbed O (whose hop to the metal is assumed), stays instead unless it's over 0.2 eV uphill in free energy, with that H adsorbed or gone as H₂ at 0.1 Pa, and always where we lack the H's energy. The layer is then taken to be complete, unless heat removes one of its molecules, or takes one over the top of a scission on a metal (other than a β hydrogen's), within a second, which may only thin it, and the precursor then has no rate. Nor has it where a form that wouldn't last crosses such a top, or loses one of two fragments other than H, sooner than it returns to the gas. Otherwise, where no form stays the surface is taken to be clean, though a few molecules may still break there, and where only another form does, whose layer wasn't calculated, the precursor has no rate. A layer is full by our own cut-off on what a further molecule gains, and a missing molecule's site is as it was before the inhibitor came. Further bonds, cross-links and reactions of a molecule's leftover ligands are left out, and only a few sorts of loss were searched. A form that has given off a by-product is assumed not to return, though on a hydroxylated oxide it might, by taking a neighbouring OH's proton.", "the_inhibitor's_fate": {"O-covered W": {"r²SCAN+rVV10": ["thins or decomposes", "thins or decomposes", "thins or decomposes"], "rev-vdW-DF2": ["thins or decomposes", "thins or decomposes", "thins or decomposes"], "optB88-vdW": ["thins or decomposes", "thins or decomposes", "thins or decomposes"]}, "SiO₂": {"r²SCAN+rVV10": ["reacts too slowly to stay", "reacts too slowly to stay", "reacts too slowly to stay"], "rev-vdW-DF2": ["reacts too slowly to stay", "reacts too slowly to stay", "reacts too slowly to stay"], "optB88-vdW": ["reacts too slowly to stay", "reacts too slowly to stay", "reacts too slowly to stay"], "HSE06-D3(BJ)": ["reacts too slowly to stay", "reacts too slowly to stay", "reacts too slowly to stay"], "ωB97M-V": ["reacts too slowly to stay", "reacts too slowly to stay", "reacts too slowly to stay"]}}, "log10_of_the_precursor's_uptake_on_O-covered W_over_that_on_SiO₂": {"without the inhibitor": {"r²SCAN+rVV10": [1.0, 2.2], "rev-vdW-DF2": [2.0, 2.5, 2.8], "optB88-vdW": [0.0, 0.4, 1.0]}}, "at_400_C": {"without the inhibitor": "By r²SCAN+rVV10, on O-covered W the precursor binds by 2.4 eV and stays, and is assumed to be taken up at every collision, which is an upper limit, as any barrier on its way in is left out. On SiO₂ the precursor is taken up by reacting (O–H* + MoCl₅ → O–MoCl₄* + HCl), at about 10^2 s⁻¹. On SiO₂ that reaction may have an easier way than the one that is given, so the rate may be too low. Its calculated uptake is at least tenfold faster on O-covered W by r²SCAN+rVV10 and rev-vdW-DF2, but within tenfold on the two by optB88-vdW. It's over 1 s⁻¹ on both by all 3 methods."}}, "run_times": {"about": "Measured hours of all the calculations that this pair draws on, most of which other records share. A card is a GPU.", "programs": ["dft", "dft", "PET-MAD-S 1.6.0", "dft-python", "simple-dftd3 1.7"], "r²SCAN+rVV10": {"core_hours": 2825.99}, "rev-vdW-DF2": {"core_hours": 254.09}, "optB88-vdW": {"core_hours": 224.72}, "HSE06-D3(BJ)": {"core_hours": 1.54, "card_hours": 0.15}, "ωB97M-V": {"core_hours": 0.53, "card_hours": 0.15}, "searches, and other runs": {"core_hours": 638.53, "card_hours": 0.29}}}